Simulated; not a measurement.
{"formula": "CuNb2Se4", "space_group": "P3m1", "property": "relaxed structure and formation energy", "method": {"name": "r²SCAN+rVV10", "program": "dft", "known_error": "On layered crystals in our tests, it missed measured formation enthalpies by 0.08 eV per atom and volumes by 1.9% on average. Its competing phases and elements may have used any of our builds. Put on one zero, their energies agreed within 0.13 meV per atom in nine of ten, but about one magnetic run in fifty ended in another state."}, "notes": ["A learned potential took the relaxation's first steps, and DFT finished it. No distortion of lower symmetry was looked for, except any that an order of spins or orbitals brings, so the crystal may be unstable against one.", "The hull is built from a list of measured and predicted phases of these elements, in the same method. Most of those were relaxed by a learned potential and then loosely by DFT, which in a few left the potential's cell as it was.", "In our tests the cohesive energies of 22 transition metals missed by 0.4 eV per atom on average, and a compound carries its elements' errors in proportion.", "The states at the Fermi level are averaged over about 0.1 eV.", "A label such as Nb1 counts that element's sites, in the structure's order.", "The formation energy is relative to fcc Cu, bcc Nb and trigonal Se."], "values": {"formation_energy_eV_per_atom": -0.846, "energy_above_hull_meV_per_atom": 34, "cohesive_energy_eV_per_atom": 4.92, "band_gap_eV": 0.0, "states_at_fermi_level_per_eV_per_atom": 0.42, "unenhanced_sommerfeld_coefficient_mJ_per_K2_per_mol_of_atoms": 0.99, "density_g_per_cm3": 6.61, "volume_Å3_per_atom": 20.29, "magnetic_order": "none", "dimensions_of_bonding": 2, "is_polar": true, "nearest_neighbours_Å": {"Cu–Se": 2.3, "Nb–Se": 2.59}, "neighbours": {"Cu": "4 Se (1 at 2.30 and 3 at 2.40 Å) and 1 Nb at 2.97 Å [CuSe₄, with angles of 94 and 122°]", "Nb1": "6 Se (3 at 2.60 and 3 at 2.63 Å), 1 Cu at 2.97 Å and 6 Nb at 3.51 Å [NbSe₆ trigonal prism]", "Nb2": "6 Se (3 at 2.59 and 3 at 2.61 Å) and 6 Nb at 3.51 Å [NbSe₆ trigonal prism]", "Se1 and Se4": "3 Nb at 2.59 to 2.60 Å", "Se2": "1 Cu at 2.30 Å and 3 Nb at 2.61 Å", "Se3": "3 Cu at 2.40 Å and 3 Nb at 2.63 Å"}, "shortest_distances_of_other_pairs_Å": {"Cu–Cu": 3.51}, "lowest_mixture_of_other_formulas": [{"formula": "Cu2Nb3Se6", "space_group": "Cmc2_1", "share_of_atoms": 0.786, "formation_energy_eV_per_atom": -0.839, "structure_is_from": "the Materials Project"}, {"formula": "NbSe2", "space_group": "P6_3/mmc", "share_of_atoms": 0.214, "formation_energy_eV_per_atom": -1.009, "structure_is_from": "the Materials Project"}], "energy_above_that_mixture_meV_per_atom": 30}, "structure": {"cell": {"a": 3.511, "c": 13.301}, "sites": [["Cu", "1a", 0, 0, 0], ["Nb", "1a", 0, 0, 0.2233], ["Nb", "1b", "1/3", "2/3", 0.7034], ["Se", "1a", 0, 0, 0.5821], ["Se", "1a", 0, 0, 0.8271], ["Se", "1b", "1/3", "2/3", 0.097], ["Se", "1b", "1/3", "2/3", 0.3457]], "relaxed_in": "r²SCAN+rVV10", "before_relaxation": {"source": "a calculated one from the Materials Project", "space_group": "P3m1", "cell": {"a": 3.539, "c": 13.909}, "sites": [["Cu", "1a", 0, 0, 0], ["Nb", "1a", 0, 0, 0.2171], ["Nb", "1b", "1/3", "2/3", 0.7124], ["Se", "1a", 0, 0, 0.5955], ["Se", "1a", 0, 0, 0.8321], ["Se", "1b", "1/3", "2/3", 0.0957], ["Se", "1b", "1/3", "2/3", 0.3351]]}}, "notes_on_the_results": {"notes": ["Through its 4 Se, Cu shares a face with 1 Nb, and corners with 6 Cu (Cu–Se–Cu 94°) and 9 Nb. Through its 6 Se, Nb1 shares a face with 1 Cu, edges with 6 Nb, and corners with 6 Cu. Through its 6 Se, Nb2 shares edges with 6 Nb, and corners with 3 Cu.", "The strongest bonds, judged by their lengths, form layers, and the shortest contact between those is Se–Se at 3.74 Å.", "The crystal lies 34 meV per atom above another structure of this formula, one from our own calculations in space group Pmm2. That structure has a formation energy of −0.880 eV per atom and 20.5 Å³ per atom, and is listed with 14 atoms in its primitive cell. On its own mesh of k-points, that structure's gap is zero in r²SCAN+rVV10.", "No lower state came from starting with parallel or opposed spins. The first, coarse run had moments, which died in the relaxation."]}, "run_times": {"relaxation_and_ground_state": ["r²SCAN+rVV10 single point, 6 runs (7 atoms): from 11 s (300 k-points, light settings) to 32 s (300 k-points, spin-polarised, light settings) on 4 vCPUs, summing to 1.9 min.", "r²SCAN+rVV10 single point, 3 runs (14 atoms, spin-polarised, light settings): from 13 s to 48 s (both of those: 144 k-points) on 16 vCPUs (AMD EPYC), summing to 83 s.", "r²SCAN+rVV10 relaxation, 3 runs (7 atoms): from 18 s (784 k-points, 6 steps) to 30 s (324 k-points, spin-polarised, 7 steps) on 16 vCPUs (AMD EPYC), summing to 67 s.", "r²SCAN+rVV10 single point with band energies (7 atoms, 363 k-points, bands at 211 k-points): 13 s on 16 vCPUs (AMD EPYC).", "Together these used 51 vCPU-minutes."]}}